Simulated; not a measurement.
{"formula": "Mn3B4", "space_group": "Immm", "property": "magnetocrystalline anisotropy and orbital moments", "method": {"name": "r²SCAN with spin–orbit coupling, in the projected form, by second variation, summed by tetrahedra", "program": "dft", "known_error": "On 20 ferromagnetic metals in our tests, given their measured structures and orders, it had the measured easy direction for 16 and the anisotropy constant within a factor of two for 10, but another order can reverse its sign. r²SCAN has no unique form for spins that can tilt. On 60 random magnets with small cells, in the DFT code but with smearing, older PAW data and coarser k-meshes, the spin–orbit part in its multicollinear form, which we trust less, differed from the projected form's by a median of 21%, and had the other sign for 6. In the projected form, second variation came within 10% of self-consistent runs for 56 of the 58 of those that had both."}, "notes": ["The anisotropy field is 2K/M, the magnetic hardness is √(K/μ₀M²), and the bound on the energy product is for a coercivity as large as that field.", "The anisotropy is for 0 K, and includes the dipolar energy. We haven't tested the orbital moments against measurements.", "An element's sites are numbered as they come in the structure.", "The remaining notes are on the crystal's structure and ground state.", "r²SCAN can give a metal moments that are too large, or that the real one lacks, and can choose the wrong order."], "values": {"anisotropy_constant_MJ_per_m3": 0.26, "anisotropy_energy_meV_per_magnetic_atom": 0.031, "easy_axis": "a", "hard_axis": "b", "direction_is_clear_of_the_k_point_error": true, "anisotropy_field_T": 0.45, "magnetic_hardness_parameter": 0.4, "bound_on_the_energy_product_kJ_per_m3": 355, "spin_magnetisation_T": 1.44, "orbital_moments_μB": {"spins along a": {"Mn1": 0.011, "Mn2": 0.018, "B1": -0.002}, "spins along c": {"Mn1": 0.008, "Mn2": 0.017, "B1": -0.002}}}, "structure": {"cell": {"a": 2.943, "b": 3.004, "c": 12.876}, "sites": [["Mn", "2a", 0, 0, 0], ["Mn", "4j", 0.5, 0, 0.1874], ["B", "4i", 0, 0, 0.4334], ["B", "4j", 0.5, 0, 0.3585]], "relaxed_in": "r²SCAN", "starting_structure": "a calculated one from the Materials Project"}, "ground_state": {"method": "r²SCAN", "program": "dft", "energy_above_hull_meV_per_atom": 20, "magnetic_order": "ferromagnetic"}, "notes_on_the_results": {"notes": ["Spin–orbit coupling is added to the collinear state by second variation. In r²SCAN the spin moments within atomic spheres are Mn1 2.45, Mn2 2.34, B1 −0.04, B2 −0.09 μB.", "The easiest direction is a. Spins along c cost 0.0308 meV per magnetic atom more, and along b, the hardest, 0.1777. The barrier between the first two is K = 0.260 MJ/m³, to within about 0.017 from the k-points and how they are summed.", "In meV per magnetic atom, the energy along c less that along a is made of +0.0285 from spin–orbit coupling in second variation with smearing, −0.0006 from removing the smearing and +0.0029 from the dipolar fields between the atoms (without a sample's shape). Half the change in each element's spin–orbit energy is Mn +0.0273, B +0.0004. That splits what two elements cause together equally between them, and would add up to the first part if second order were exact.", "Orbital moments are means over a site's atoms, projected on orthogonalised (Löwdin) atomic orbitals, in second variation, and positive where parallel to the atom's spin.", "The dipolar part is summed over the spin density of the run without spin–orbit coupling. It leaves out each atom's field on itself, taking an atom to be all the points that lie nearest to it. With touching spheres as the atoms, it would be +0.0032 meV per magnetic atom, in place of +0.0029.", "In its projected form, r²SCAN sees the spin density only along the direction that is being tested, so a tilt of the spins away from that direction has no exchange field.", "The finest k-mesh has 5,400 points. The directions' energies are summed on it by tetrahedra, which have no smearing but converge more slowly with the k-mesh. The density, the spin and orbital moments and the elements' shares have a Gaussian smearing of 0.1 eV. The PAW data and the cutoff, of 528 eV, are the defaults of the DFT code."]}, "run_times": {"this_property": ["r²SCAN single point (7 atoms, 675 k-points, spin-polarised): 13 s on 4 vCPUs (Intel Xeon).", "NumPy and SciPy, dipolar sum over the spin density: 2 s on 4 vCPUs (Intel Xeon).", "r²SCAN single point with force-theorem magnetic anisotropy, continued from the converged state (7 atoms, 675 k-points, 5,400-point k-mesh for the non-self-consistent bands, spin-polarised): 1.9 min on 4 vCPUs (Intel Xeon).", "Together these used 8.6 vCPU-minutes."]}}